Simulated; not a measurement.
{"formula": "LiCuP4O12", "space_group": "Cc", "property": "electric field gradients and quadrupole couplings", "method": {"name": "r²SCAN", "program": "dft", "known_error": "In our tests on 74 crystals, 83 quadrupole couplings of various elements lay typically 10% from the measured ones, and within 25% four times in five, though small ones can be far off."}, "notes": ["The gradients are for atoms at rest. Vzz is the tensor's principal value of largest size. A coupling is the size of eQVzz/h, for the isotope's tabulated quadrupole moment Q (Stone, IAEA, INDC(NDS)-0833, 2021). A site's number counts its element's sites in the structure's order.", "The remaining notes are on the crystal's structure and ground state.", "In our tests on oxides and fluorides of Cu or Ag that is beyond divalent, the gap in r²SCAN was typically 45 to 65% narrower than HSE06's, which may itself be too wide."], "caution": "Some of these results are doubtful; see the notes after them.", "structure": {"cell": {"a": 9.28, "b": 12.728, "c": 7.637, "beta": 95.9}, "sites": [["Li", "4a", -0.0021, 0.159, 0.008], ["Cu", "4a", 0.1598, 0.3629, 0.4207], ["P", "4a", 0.0335, 0.4171, 0.9872], ["P", "4a", 0.0547, 0.1571, 0.5841], ["P", "4a", 0.2496, 0.1456, 0.3246], ["P", "4a", 0.3054, 0.425, 0.8355], ["O", "4a", 0.0081, 0.3511, 0.1391], ["O", "4a", 0.0339, 0.2665, 0.5025], ["O", "4a", 0.0615, 0.4671, 0.5247], ["O", "4a", 0.0697, 0.1454, 0.7755], ["O", "4a", 0.163, 0.3697, 0.8899], ["O", "4a", 0.1609, 0.1175, 0.1625], ["O", "4a", 0.1858, 0.1028, 0.4984], ["O", "4a", 0.276, 0.4574, 0.318], ["O", "4a", 0.2875, 0.2621, 0.3586], ["O", "4a", 0.3499, 0.3748, 0.6761], ["O", "4a", 0.4021, 0.0886, 0.3347], ["O", "4a", 0.4178, 0.4104, 0.0037]], "relaxed_in": "r²SCAN", "starting_structure": "a calculated one from the Materials Project"}, "values": {"sites": {"Li": {"Vzz_1e21_V_per_m2": 0.24, "asymmetry": 0.46, "isotope": "7Li", "quadrupole_coupling_size_MHz": 0.23, "highest_NQR_line_MHz": 0.119}, "Cu": {"Vzz_1e21_V_per_m2": -24.9, "asymmetry": 0.01, "Vzz_axis": "at 83° to its shortest bond (to O)", "isotope": "63Cu", "quadrupole_coupling_size_MHz": 133, "highest_NQR_line_MHz": 66.3}, "P1": {"Vzz_1e21_V_per_m2": -7.24, "asymmetry": 0.3}, "P2": {"Vzz_1e21_V_per_m2": -7.95, "asymmetry": 0.43}, "P3": {"Vzz_1e21_V_per_m2": -7.29, "asymmetry": 0.37}, "P4": {"Vzz_1e21_V_per_m2": -6.63, "asymmetry": 0.45}, "O1": {"Vzz_1e21_V_per_m2": 7.14, "asymmetry": 0.49, "isotope": "17O", "quadrupole_coupling_size_MHz": 4.42, "highest_NQR_line_MHz": 1.27}, "O2": {"Vzz_1e21_V_per_m2": 12.5, "asymmetry": 0.65, "isotope": "17O", "quadrupole_coupling_size_MHz": 7.71, "highest_NQR_line_MHz": 2.16}, "O3": {"Vzz_1e21_V_per_m2": 12.3, "asymmetry": 0.61, "isotope": "17O", "quadrupole_coupling_size_MHz": 7.62, "highest_NQR_line_MHz": 2.15}, "O4": {"Vzz_1e21_V_per_m2": 7.98, "asymmetry": 0.17, "isotope": "17O", "quadrupole_coupling_size_MHz": 4.94, "highest_NQR_line_MHz": 1.47}, "O5": {"Vzz_1e21_V_per_m2": 13.4, "asymmetry": 0.4, "isotope": "17O", "quadrupole_coupling_size_MHz": 8.3, "highest_NQR_line_MHz": 2.42}, "O6": {"Vzz_1e21_V_per_m2": 7.57, "asymmetry": 0.19, "isotope": "17O", "quadrupole_coupling_size_MHz": 4.68, "highest_NQR_line_MHz": 1.4}, "O7": {"Vzz_1e21_V_per_m2": 13.0, "asymmetry": 0.54, "isotope": "17O", "quadrupole_coupling_size_MHz": 8.06, "highest_NQR_line_MHz": 2.3}, "O8": {"Vzz_1e21_V_per_m2": 12.7, "asymmetry": 0.54, "isotope": "17O", "quadrupole_coupling_size_MHz": 7.83, "highest_NQR_line_MHz": 2.23}, "O9": {"Vzz_1e21_V_per_m2": 11.3, "asymmetry": 0.99, "isotope": "17O", "quadrupole_coupling_size_MHz": 6.97, "highest_NQR_line_MHz": 1.85}, "O10": {"Vzz_1e21_V_per_m2": 7.85, "asymmetry": 0.18, "isotope": "17O", "quadrupole_coupling_size_MHz": 4.86, "highest_NQR_line_MHz": 1.45}, "O11": {"Vzz_1e21_V_per_m2": 13.6, "asymmetry": 0.32, "isotope": "17O", "quadrupole_coupling_size_MHz": 8.41, "highest_NQR_line_MHz": 2.47}, "O12": {"Vzz_1e21_V_per_m2": 14.6, "asymmetry": 0.19, "isotope": "17O", "quadrupole_coupling_size_MHz": 9.05, "highest_NQR_line_MHz": 2.7}}}, "ground_state": {"method": "r²SCAN", "program": "dft", "energy_above_hull_meV_per_atom": 47, "magnetic_order": "none"}, "notes_on_the_results": {"notes": ["Among the atoms of Cu, Vzz lies along 2 different directions.", "By Löwdin's projections, Cu's d orbitals hold 9.08 electrons, and dxy + dx²−y² − (dxz + dyz)/2 − dz² is −0.82, with z along the axis of Vzz. These counts move charge from anions to cations, so they compare only between sites with like neighbours, and to about 0.03 electron. A positive imbalance makes Vzz more positive, but uneven p orbitals, which aren't counted, often outweigh it.", "Where the asymmetry is near 1, Vzz's sign and axis say little.", "The remaining notes are on the crystal's structure and ground state.", "Learned potentials relaxed some other structures of this formula and put them higher, and DFT didn't calculate them, so one may still be lower."]}, "run_times": {"this_property": ["r²SCAN single point with electric field gradients (36 atoms, 96 k-points): 46 s on 16 vCPUs (Intel Xeon).", "r²SCAN single point (36 atoms, 96 k-points): 56 s on 16 vCPUs (Intel Xeon).", "Together these used 27 vCPU-minutes."]}}